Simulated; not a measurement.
{"reaction": "[SbCl(OH)₅]⁻ + 2 H⁺ + 2 e⁻ ⇌ [SbCl(OH)₃]⁻ + 2 H₂O", "what": "Reduction of Sb(V) with 1 × chloride, at a net charge of −1, to Sb(III), with a proton for each electron", "ligand": {"name": "chloride", "as_a_neutral_molecule": "HCl", "SMILES_without_its_movable_protons,_and_with_its_donors_numbered": "[Cl-:1]"}, "about": "An equilibrium in water at 25 °C and infinite dilution, of the sort that decides what wet etches, cleans and polishes dissolve and keep in solution. A complex here has one central atom, and is given in its lowest form found, with whatever number of bound waters that has. Ions and ligands are crossed to fill series, so many of these species would really precipitate, polymerise or react further, or form too slowly to be seen, and none of that is considered.", "series": ["Reduction of M(V) with 1 × chloride, at a net charge of −1, to M(III), with a proton for each electron", "Reduction of Sb(V) with 1 × L, at a net charge of −1, to Sb(III), with a proton for each electron", "Reduction of Sb(V) with n × chloride, at a net charge of −1, to Sb(III), with a proton for each electron", "Reduction of Sb(V) with 1 × chloride, at a net charge of q, to Sb(III), with a proton for each electron"], "method": {"solvent": "There are two models of the water, both inside a continuum. The fuller one gives each solute 12 explicit outer waters, beyond any that are bound to its centre. The other has no outer waters. The continuum has no hydrogen bonds, and hydrates small or highly charged ions too weakly, so without outer waters a reaction that neutralises charge is often too favourable by many powers of ten.", "structures": "The learned potential OrbMol-v2, with a cheap continuum and corrections from DFT, searched the number of bound waters, the donors, the protons' places, the shape and the conformation. The lowest forms were then relaxed in B3LYP-D4 by PySCF, in C-PCM water with SMD's radii, with def2-SVP on H to F, def2-TZVP on heavier atoms (less the main groups' f functions), and diffuse functions on N, chalcogens and halogens. They were ranked by their free energy in ωB97M-V, the main method, less 8 kJ/mol for each bound water, which is our estimate of its gain from outer waters. The lowest was given outer waters, as were any close second and any likely form with one or two more bound waters, which may last only among outer ones. The lowest of those was then taken, by that method and the potential's vibrations, or by DFT's own where those were in doubt. It's used in every method. The model with no outer waters uses the form from which that cluster was begun, which needn't be its own lowest. Except under its clusters, a species is described below as it is with no outer waters.", "outer_waters": "The learned potential searched about 250 arrangements of the outer waters on that form, and B3LYP-D4 relaxed the whole of the likeliest cluster in which the solute keeps its protons and ligands. Its vibrations are from one-sided differences of DFT's forces, less the potential's estimate of their anharmonic error. A solute X has the chemical potential of X(H₂O)₁₂, less that of (H₂O)₁₂ at a twelfth of the liquid's concentration. One minimum so stands for the liquid's many arrangements. Bound waters may come off as it relaxes, which leaves more than 12 outer ones, and those further ones are subtracted at water's own chemical potential. The solute's conformation isn't searched again among the waters, so it may keep an inner hydrogen bond that they would really open. A free ligand, or an ion with only water's ligands, usually has the mean of two or three independent searches. Any CCSD(T) value with outer waters is ωB97M-V's, plus what CCSD(T) changes in the reaction without them, in which each proton is for this counted as H₃O⁺ less H₂O. There is none if a species has another form among the waters.", "free_energies": "All methods share the terms for nuclear motion: a rigid rotor with B3LYP-D4's unscaled harmonic vibrations, from differences of its forces, with Grimme's free-rotor entropy for modes under about 100 cm⁻¹. Small imaginary wavenumbers, which waters' nearly free turns often give, count as real. The terms include the spin's multiplicity and the symmetry number, which for a complex and its clusters is that of its donors on the nearest ideal polyhedron, halved if it's chiral and its ligand isn't. A linear complex has the whole molecule's, if that is larger. Other forms, conformers and orbital degeneracy aren't counted. Solutes are at 1 mol/L, and water is the pure liquid.", "energies": "Final energies are single points by PySCF, in the def2-TZVPD basis with density fitting, in SMD's continuum of water at 25 °C, with SMD18's radii for Br and I and at least 2 Å for each metal. Elements past Kr have def2's scalar-relativistic core potentials, and there is no other relativity, no spin–orbit coupling and no counterpoise correction. The second continuum is C-PCM, with 1.2 times the van der Waals radii (1.32 Å for H, and at least 2.4 Å for metals) and no surface tensions. The values in a vacuum are on the same structures. There most ions with two or more negative charges don't bind their last electrons, which only the basis holds in. CCSD(T) is a composite estimate of its basis limit in a vacuum, with ωB97M-V's solvation energy added: Hartree–Fock in quadruple zeta, MP2's correlation extrapolated from triple and quadruple zeta (both by PySCF), and Psi4's DLPNO-CCSD(T) less its local MP2 in triple zeta, with its normal cut-offs, but for a tight one on pairs and looser ones on triples. The bases are jun-cc-pV(n+d)Z for H, B to F and Al to Cl, cc-pwCVnZ for the d block, and aug-cc-pwCVnZ less its highest diffuse shell for the heavier p block, with core potentials from Cu on. The d block's outer cores and the heavier p block's d shells are correlated, and other cores are frozen. On 14 small reactions of ours, the local approximation was 0.014 eV (0.6% of their mean size) from canonical CCSD(T) on average, and at most 0.04 eV (3%), and bound every complex a little too weakly.", "water": "With outer waters, a water molecule's chemical potential is the step from (H₂O)₁₂ to (H₂O)₁₃, by the means of about 16 searches of each. Without them, it's that of one molecule in the continuum, at 55.34 mol/L.", "electrons": "The electron is at the standard hydrogen electrode, with H₂ gas at 1 bar calculated in the same method.", "properties": "Charges, spins and Wiberg's bond orders are of ωB97M-V's orbitals in SMD, in intrinsic atomic orbitals that are built on the free atoms' Hartree–Fock orbitals. The frontier levels are that calculation's too, where the lowest empty one is often a diffuse state, and the dipole is about the centre of mass.", "tests": "Of 464 species that were searched again with twice the starts, 13 came out over 14 kJ/mol lower with outer waters, which is 2.5 powers of ten in a constant, and 13 as much higher. The largest fall was 25 kJ/mol. Of 925 searches of outer waters on ions that had several, 1 ended over 25 kJ/mol above their middle one, or the lower of two. Such a stray is left out, but wouldn't be noticed in a complex with a ligand, which nearly always has only one. In 189 reactions with no outer waters, ωB97M-V/def2-QZVPPD was 2.9 kJ/mol from the main method on average (4.2% of their free energies' mean size). In 189 reactions with no outer waters, ωB97M-V by Psi4 was 0.9 kJ/mol from the main method on average (1.3% of their free energies' mean size).", "runs": "The runs below include those on rival forms, whose warnings needn't apply to the forms that are used."}, "results": [{"model": "with 12 outer waters", "equation": "[SbCl(OH)₅]⁻ + 2 H⁺ + 2 e⁻ ⇌ [SbCl(OH)₃]⁻ + 2 H₂O", "known_error": "Against 76 potentials that were measured, or follow from measured constants, ωB97M-V's values with 12 outer waters were 0.20 V off on average (34% of their mean size), with a mean error of +0.12. The other methods' average misses were: PBE0-D3(BJ) 0.19, r²SCAN-D4 0.31, CCSD(T) 0.08 (on 12). Between like-charged cases that differ only in the ion or the ligand, the 104 changes were off by 35% of their measured mean size, and 96% of the 83 of 0.2 V or more had the right sign. Within one oxidation state, the 46 changes were off by 14% of their measured mean size, and 100% of the 35 of 0.2 V or more had the right sign. The check of ωB97M-V, whose marks were 0.3 V, 50% and 85%, was passed. For the 6 with this case's charges, the mean error was +0.17, with a standard deviation of 0.39. For the 2 with this ion, the mean error was +0.01. For the 6 with this ligand, the mean error was +0.02, with a standard deviation of 0.19.", "scatter": "Independent searches of one solute's outer waters scatter by about 6 kJ/mol, which here is a standard deviation of about 0.04 in the value.", "standard potential against the hydrogen electrode, in V": {"ωB97M-V": 0.59, "PBE0-D3(BJ)": 0.68, "r²SCAN-D4": 0.5, "CCSD(T)": 0.55}, "agreement": "The 4 methods agree in sign, and span 0.18, or 31% of ωB97M-V's value. They share the structures and the model of the water, whose errors aren't in that spread."}, {"model": "with no outer waters", "equation": "[SbCl(OH)₅]⁻ + 2 H⁺ + 2 e⁻ ⇌ [SbCl(OH)₃]⁻ + 2 H₂O", "known_error": "Against 76 potentials that were measured, or follow from measured constants, ωB97M-V's values with no outer waters were 0.47 V off on average (83% of their mean size), with a mean error of +0.43. The other methods' average misses were: PBE0-D3(BJ) 0.36, r²SCAN-D4 0.27, LC-ωPBE-D3(BJ) 0.44, CCSD(T) 0.29 (on 12). Between like-charged cases that differ only in the ion or the ligand, the 104 changes were off by 29% of their measured mean size, and 99% of the 83 of 0.2 V or more had the right sign. Within one oxidation state, the 46 changes were off by 18% of their measured mean size, and 100% of the 35 of 0.2 V or more had the right sign. The check of ωB97M-V, whose marks were 0.3 V, 50% and 85%, was missed. For the 6 with this case's charges, the mean error was +0.29, with a standard deviation of 0.45. For the 2 with this ion, the mean error was +0.18. For the 6 with this ligand, the mean error was +0.51, with a standard deviation of 0.38.", "standard potential against the hydrogen electrode, in V": {"ωB97M-V": 0.64, "PBE0-D3(BJ)": 0.66, "r²SCAN-D4": 0.51, "LC-ωPBE-D3(BJ)": 0.56, "CCSD(T)": 0.61}, "agreement": "The 5 methods agree in sign, and span 0.15, or 23% of ωB97M-V's value. They share the structures and the model of the water, whose errors aren't in that spread.", "in_another_continuum": {"ωB97M-V in C-PCM": 0.63}}], "change_per_unit_of_pH_V": -0.059, "free_energy's_parts_kJ_per_mol, with H₂ as the reductant": {"ωB97M-V energy in a vacuum": -82.7, "ωB97M-V SMD solvation": -32.0, "B3LYP-D4 nuclear motion, with spin and symmetry": -9.4, "total with no outer waters": -124.1, "ωB97M-V change to the model with outer waters": 10.5, "total with 12 outer waters": -113.6}, "species": [{"species": "[SbCl(OH)₅]⁻", "spin": "singlet", "coordination_number": 6, "shape": "octahedral", "opposite_each_other": ["Cl and OH", "OH and OH", "OH and OH"], "bonds_to_the_centre": [{"donor": "Cl", "B3LYP-D4_lengths_Å": [2.509], "ωB97M-V_bond_orders": [0.52]}, {"donor": "OH", "B3LYP-D4_lengths_Å": [1.995, 2.002, 2.008, 2.018, 2.019], "ωB97M-V_bond_orders": [0.59, 0.59, 0.58, 0.58, 0.57]}], "ωB97M-V_charges_e": {"Sb": 2.28, "Cl": -0.56, "OH, on average": -0.54}, "most_positive_proton": {"on": "O", "ωB97M-V_charge_e": 0.398, "B3LYP-D4_bond_length_Å": 0.971}, "ωB97M-V_levels_eV": {"highest filled": -10.464, "lowest empty": 0.125}, "ωB97M-V_dipole_D": 4.48, "ωB97M-V_SMD_solvation_energy_kJ_per_mol": -277.5, "CCSD_T1_diagnostic": 0.0142, "B3LYP-D4_zero_point_energy_kJ_per_mol": 174.2, "symmetry_number": 4, "searched": {"relaxations by the learned potential": 132, "constitutions ranked by DFT": 4, "forms that DFT began to relax": 7}, "B3LYP-D4_harmonic_wavenumbers_cm⁻¹": "59 120 134 148 160 190 198 208 212 226 251 255 263 265 268 495 527 551 559 570 886 911 917 926 962 3767 3769 3775 3775 3778", "B3LYP-D4_atoms_Å": "Sb 0.000 0.000 0.000; Cl 2.446 0.558 0.001; O -0.086 0.096 1.998; O -0.452 1.953 0.118; O 0.539 -1.945 0.052; O 0.016 0.068 -2.017; O -1.909 -0.575 -0.062; H 0.163 -0.765 2.370; H -0.475 2.326 -0.778; H 1.507 -2.021 0.031; H 0.914 0.247 -2.343; H -2.177 -0.769 -0.975", "its_clusters_with_outer_waters": [{"hydrogen_bonds_given_to_the_outer_waters": 5, "hydrogen_bonds_taken_from_them": 8, "ωB97M-V_charge_on_them_e": -0.28, "B3LYP-D4_bonds_to_the_centre_Å": {"Cl": [2.467], "OH": [1.999, 2.002, 2.017, 2.019, 2.034]}, "ωB97M-V_chemical_potential_less_that_with_no_outer_waters_kJ_per_mol": 13.5}], "the_first_cluster's_B3LYP-D4_atoms_Å": "Sb 0.000 0.000 0.000; Cl 1.933 1.533 0.003; O 0.012 0.107 2.016; O -1.236 1.575 0.034; O 1.272 -1.564 -0.048; O -0.077 0.029 -1.997; O -1.569 -1.289 0.127; H -0.191 -0.777 2.388; H -1.272 2.005 -0.849; H 1.444 -1.954 0.855; H 0.467 -0.658 -2.457; H -1.454 -2.010 -0.519; O -0.118 -3.417 -1.505; H -0.002 -4.336 -1.221; H 0.457 -2.878 -0.907; O 3.170 -1.306 4.034; H 3.077 -1.590 4.956; H 2.735 -0.416 3.993; O -1.079 -2.545 2.614; H -1.772 -2.142 3.189; H -1.342 -2.275 1.706; O -1.060 2.445 -2.681; H -0.668 1.537 -2.659; H -1.897 2.347 -3.158; O 1.289 -1.914 -3.434; H 2.146 -1.854 -2.953; H 0.807 -2.622 -2.958; O 3.430 -1.567 -1.682; H 3.938 -2.368 -1.487; H 2.708 -1.546 -1.003; O 1.671 -2.843 2.299; H 0.737 -2.796 2.594; H 2.185 -2.306 2.949; O -3.601 1.784 1.372; H -2.768 1.741 0.840; H -3.941 0.865 1.319; O -1.944 1.345 3.579; H -1.206 0.994 3.030; H -2.605 1.618 2.902; O 1.905 1.095 3.693; H 1.400 1.377 4.471; H 1.221 0.793 3.042; O -4.036 -0.979 1.224; H -3.175 -1.129 0.755; H -4.705 -1.462 0.718; O -3.139 -1.178 3.874; H -3.608 -1.178 3.011; H -2.724 -0.284 3.901"}, {"species": "[SbCl(OH)₃]⁻", "spin": "singlet", "coordination_number": 4, "shape": "seesaw", "opposite_each_other": ["Cl and OH"], "bonds_to_the_centre": [{"donor": "Cl", "B3LYP-D4_lengths_Å": [2.902], "ωB97M-V_bond_orders": [0.28]}, {"donor": "OH", "B3LYP-D4_lengths_Å": [2.036, 2.036, 2.051], "ωB97M-V_bond_orders": [0.66, 0.66, 0.63]}], "ωB97M-V_charges_e": {"Sb": 1.53, "Cl": -0.79, "OH, on average": -0.58}, "most_positive_proton": {"on": "O", "ωB97M-V_charge_e": 0.382, "B3LYP-D4_bond_length_Å": 0.973}, "ωB97M-V_levels_eV": {"highest filled": -9.028, "lowest empty": 0.942}, "ωB97M-V_dipole_D": 3.79, "ωB97M-V_SMD_solvation_energy_kJ_per_mol": -248.0, "CCSD_T1_diagnostic": 0.0151, "B3LYP-D4_zero_point_energy_kJ_per_mol": 102.0, "symmetry_number": 1, "searched": {"relaxations by the learned potential": 264, "constitutions ranked by DFT": 7, "forms that DFT began to relax": 8}, "B3LYP-D4_harmonic_wavenumbers_cm⁻¹": "89 94 130 172 188 224 235 312 329 476 495 535 795 856 878 3738 3739 3763", "B3LYP-D4_atoms_Å": "Sb 0.000 0.000 0.000; Cl -2.662 1.047 0.488; O -0.194 -0.454 1.975; O 2.002 -0.405 0.181; O 0.443 1.963 0.306; H -1.105 -0.237 2.240; H 2.395 0.018 0.963; H -0.398 2.447 0.383", "its_clusters_with_outer_waters": [{"hydrogen_bonds_given_to_the_outer_waters": 3, "hydrogen_bonds_taken_from_them": 7, "ωB97M-V_charge_on_them_e": -0.33, "B3LYP-D4_bonds_to_the_centre_Å": {"Cl": [3.049], "OH": [2.016, 2.037, 2.056]}, "ωB97M-V_chemical_potential_less_that_with_no_outer_waters_kJ_per_mol": 6.0}], "the_first_cluster's_B3LYP-D4_atoms_Å": "Sb 0.000 0.000 0.000; Cl -2.972 0.255 0.632; O 0.119 -1.031 1.729; O 2.053 -0.066 -0.098; O 0.136 1.842 0.858; H -0.653 -0.915 2.335; H 2.520 0.182 0.736; H -0.701 2.365 0.780; O 3.416 0.486 2.294; H 4.384 0.464 2.317; H 3.104 -0.344 2.747; O -2.185 3.293 0.377; H -1.904 3.469 -0.552; H -2.661 2.435 0.349; O 3.004 1.439 -2.129; H 3.957 1.562 -2.002; H 2.715 0.849 -1.382; O -1.068 3.718 -2.131; H -0.126 3.666 -1.824; H -1.169 4.610 -2.494; O 1.183 -1.112 5.803; H 0.694 -0.283 5.574; H 1.867 -0.834 6.432; O 2.977 -2.534 -0.714; H 3.775 -2.406 -1.248; H 2.652 -1.616 -0.513; O 1.465 2.269 3.158; H 2.263 1.722 2.992; H 0.947 2.157 2.319; O -1.930 -0.532 3.513; H -2.419 -0.072 2.800; H -1.424 0.158 4.001; O 2.197 -1.675 3.292; H 1.414 -1.465 2.714; H 1.883 -1.530 4.216; O 1.421 3.453 -1.022; H 2.026 2.835 -1.493; H 1.057 2.903 -0.289; O -0.186 1.096 4.916; H -0.483 1.769 5.546; H 0.441 1.561 4.291; O 3.508 -3.652 1.805; H 3.067 -3.018 2.409; H 3.348 -3.278 0.909"}], "run_times": ["a search by a learned potential (OrbMol-v2, with a cheap continuum), with single points and forces by B3LYP-D4 in C-PCM water in PySCF, 2 runs (11 to 12 atoms): 67 to 129 s each on 8 vCPUs (AMD EPYC, Intel Xeon).", "relaxation of the likeliest forms by B3LYP-D4 in C-PCM water, in PySCF, 2 runs (11 to 12 atoms): 81 to 234 s each on 8 vCPUs (AMD EPYC, Intel Xeon).", "a search by a learned potential (OrbMol-v2, with a cheap continuum), with single points by B3LYP-D4 in C-PCM water in PySCF, 2 runs (3 to 8 atoms): 18 to 54 s each on 8 vCPUs (AMD EPYC).", "relaxation of the likeliest forms by B3LYP-D4 in C-PCM water, in PySCF, 2 runs (3 to 8 atoms): 17 to 131 s each on 4 vCPUs (AMD EPYC).", "vibrations by B3LYP-D4 in C-PCM water, in PySCF, 3 runs (2 to 8 atoms): 5 to 137 s each on 4 vCPUs (AMD EPYC).", "def2-TZVPD single points in PySCF, in four functionals in SMD water, and in ωB97M-V also in C-PCM and a vacuum, 9 runs (2 to 12 atoms): 5 to 233 s each on 4 vCPUs (AMD EPYC, Intel Xeon).", "vibrations by B3LYP-D4 in C-PCM water, in PySCF (12 atoms): 116 s on 16 vCPUs (AMD EPYC).", "a search of outer waters by a learned potential (OrbMol-v2, with a cheap continuum), 2 runs (44 to 48 atoms): 416 to 772 s each on 32 vCPUs (AMD EPYC, Intel Xeon).", "relaxation with outer waters by B3LYP-D4 in C-PCM water, in PySCF, 2 runs (44 to 48 atoms): 406 to 548 s each on 16 vCPUs (AMD EPYC, Intel Xeon).", "vibrations with outer waters by B3LYP-D4 in C-PCM water, in PySCF, 3 runs (44 to 48 atoms): 1,041 to 1,953 s each on 32 vCPUs (AMD EPYC).", "def2-TZVPD single points in PySCF, in three functionals in SMD water, 2 runs (44 to 48 atoms): 762 to 765 s each on 16 vCPUs (AMD EPYC).", "a search for forms with more bound waters by a learned potential (OrbMol-v2, with a cheap continuum), with single points by B3LYP-D4 in C-PCM water in PySCF (11 atoms): 32 s on 8 vCPUs (AMD EPYC).", "relaxation by B3LYP-D4 in C-PCM water, in PySCF (2 atoms): 17 s on 4 vCPUs (AMD EPYC)."]}